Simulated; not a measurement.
{"formula": "MoTe2", "space_group": "P6_3/mmc", "property": "point defect", "of": {"defect": "interstitial Mo"}, "method": {"name": "HSE06 supercell at one k-point, with the atoms relaxed from where r²SCAN+rVV10 left them after a search in PBEsol, and corrected for its size, with r²SCAN+rVV10's changes of energy in a larger supercell of 114 atoms", "program": "VASP 6.6.1, with our DFT code for the band gap and the permittivities, and pydefect 0.10.1 for the correction", "known_error": "This sort of defect wasn't checked systematically, but donors' levels deeper than 0.1 eV were 0.3 eV from measured ones on average, and anion vacancies' 0.5 eV; those tests had no larger supercell and no relaxation in the hybrid."}, "notes": ["Charges from +4 to −2 were calculated, in a supercell of 54 atoms whose images lie 10.6 Å apart. There, at one mean-value k-point, away from Γ, VASP relaxed 21 defect structures with PBEsol, and then, with r²SCAN+rVV10, the best at each charge that the defect held. A relaxation stops, often at its first step in the second functional, once it is predicted to gain under 4 meV more in the first or 8 meV in the second, and that gain is counted. One that runs out of steps may have up to 50 meV left. The size correction (after Kumagai and Oba) uses a static permittivity of 9 to 20 by axis.", "Each charge's spin was chosen in PBEsol, at a k-point that splits degenerate levels, so a higher one may be the true one. Only the nearest neighbours are listed, so longer bonds may be left out.", "The remaining notes are on the crystal's structure and ground state.", "Without spin–orbit coupling, a narrow gap in r²SCAN+rVV10 of a compound of Sb, Te, Hg or Tl can be too wide as well as too narrow."], "caution": "Some of these results are doubtful; see the notes after them.", "structure": {"cell": {"a": 3.542, "c": 14.18}, "sites": [["Mo", "2c", "1/3", "2/3", 0.25], ["Te", "4f", "1/3", "2/3", 0.6234]], "relaxed_in": "r²SCAN+rVV10", "starting_structure": "a measured one from the Crystallography Open Database"}, "values": {"host_band_gap_eV": 1.21, "stable_charges": [2, 1, 0, -1], "transition_levels": [{"charges": "+2/+1", "above_valence_band_eV": 0.29, "below_conduction_band_eV": 0.92}, {"charges": "+1/0", "above_valence_band_eV": 0.77, "below_conduction_band_eV": 0.44}, {"charges": "0/-1", "above_valence_band_eV": 0.87, "below_conduction_band_eV": 0.34}], "capture_of_a_carrier": {"charge_before": 0, "captures": "hole", "zero_phonon_line_eV": 0.77, "relaxation_energy_eV": 0.05, "mean_phonon_energy_meV": null, "huang_rhys_factor": null, "classical_barrier_to_nonradiative_capture_eV": null, "emission_peak_if_radiative_eV": 0.72, "emission_width_at_300_K_eV": 0.12}}, "ground_state": {"method": "r²SCAN+rVV10", "program": "our DFT code", "energy_above_hull_meV_per_atom": 0, "magnetic_order": "none"}, "notes_on_the_results": {"notes": ["VASP then relaxed the perfect cell and five of the defect's structures in HSE06, on the same lattice but without dispersion forces. The perfect cell's atoms moved by up to 0.02 Å, which gained 0.18 eV, and the defect's structures were given the same moves beforehand. The valence-band top is the perfect cell's highest level, moved by r²SCAN's step from its k-point to the true top. The gap of 1.21 eV is HSE06's by our DFT code on r²SCAN's structure, plus the 0.02 eV by which relaxing widened it at the cell's k-point. These values leave out spin–orbit coupling, which narrows the ground state's gap by 0.02 eV.", "With r²SCAN+rVV10, VASP also relaxed the states that are stable or nearly so in a larger supercell, of 114 atoms whose images lie 15.4 Å apart, and corrected them likewise. That changed their energies by −0.42 eV at +2, −0.40 eV at +1, −0.37 eV at 0, −0.39 eV at −1 and −0.33 eV at −2. HSE06 wasn't run in that cell, and its energies at those charges are given the same changes.", "As the Fermi level rises through the gap, the defect's charge goes from +2 to +1, then 0, then −1. (+2/+1) lies 0.29 eV above the valence-band top and 0.92 eV below the conduction-band bottom. (+1/0) lies 0.77 eV above the valence-band top and 0.44 eV below the conduction-band bottom. (0/−1) lies 0.87 eV above the valence-band top and 0.34 eV below the conduction-band bottom.", "Counting from the valence-band top, the study from r²SCAN+rVV10's energies, in HSE06's gap of 1.19 eV on r²SCAN's structure, has (+2/+1) at 0.45 eV; (+1/0) at 0.85 eV; (0/−1) at 0.99 eV.", "At a charge of +2, it has 3 Mo at 2.46 Å and 6 Te at 2.74 Å. At a charge of +1, with one unpaired electron and 72% of the atoms' spin on four Mo, it has 3 Mo at 2.46 Å and 6 Te at 2.73 Å. At a charge of 0, it has 3 Mo at 2.46 Å and 6 Te at 2.71 to 2.74 Å. At a charge of −1, with one unpaired electron and 73% of the atoms' spin on three Mo, it has 3 Mo at 2.47 to 2.52 Å and 6 Te at 2.69 to 2.76 Å.", "At a charge of −2 it can rearrange, but the best such structure that was found misses being stable by 0.54 eV where it comes nearest: it has 3 Mo at 2.39 to 2.57 Å and 6 Te at 2.64 to 2.87 Å, and one Mo atom has moved 0.7 Å away from it.", "The defect's own relaxation in HSE06 gained 0.01 eV at +2, 0.01 eV at +1, 0.02 eV at 0, 0.05 eV at −1 and 0.03 eV at −2.", "At a charge of 0 the defect can capture a hole from the valence-band top, which frees 0.77 eV. The atoms then move, by 2.2 amu^½ Å in mass-weighted distance, and give 0.05 eV to phonons, so the emission peaks at 0.72 eV. They relax too little within the cell for the phonons' energy to be told from noise, but by a classical estimate the band is 0.12 eV wide at half its height at 300 K. As it came, that energy is 20 meV, for a Huang–Rhys factor of 2.3, which is only for information. The two states' parabolas cross 2.8 eV up, which is the classical barrier to capture without light. Any error in HSE06's gap passes into these energies. With so little relaxation the barrier can't be told from noise either. In our one test, HSE06 put the emission of C in GaN 0.6 eV too low.", "Where Mo has a partly filled d or f shell, its levels are less sure, since its starting structures and spins are r²SCAN's, and a hybrid too can misplace such a shell. That near the valence-band top, and at so high a charge, (+2/+1) may not lie in the gap at all, given the error of the correction for the cell's size.", "The charge 0 is stable by only 0.05 eV, which is within this method's error, so it may not be stable at all."]}, "run_times": {"this_property": ["Our DFT code, r²SCAN single point, 2 runs (6 atoms): 9 s (363 k-points) and 11 s (98 k-points) on 4 vCPUs.", "Our DFT code, r²SCAN single point with band energies, 3 runs (6 atoms): from 5 s (243 k-points, bands at 14 k-points) to 10 s (243 k-points, bands at 91 k-points) on 4 vCPUs, summing to 21 s.", "Our DFT code, HSE06 single point with band energies (6 atoms, 128 k-points, bands at 3 k-points): 39 s on 16 vCPUs (AMD EPYC).", "Our DFT code, HSE06 single point (6 atoms, 128 k-points): 21 s on 16 vCPUs (AMD EPYC).", "Our DFT code, r²SCAN DFPT Γ-point phonons, permittivity and Born charges with their ground state (6 atoms, 243 k-points, 243-point k-mesh for the density and further k-points of its own for the field's response): 24 s on 16 vCPUs (AMD EPYC).", "pydefect, finite-size charge corrections, 38 runs: 2 to 10 s each on 4 vCPUs, summing to 1.9 min.", "Its runs, timed or not, include those on the perfect crystal, and the semilocal search for the defect's structures."]}}